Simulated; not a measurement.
{"formula": "SrGe7N10", "space_group": "Pc", "property": "spin–orbit splittings at the band edges", "method": {"name": "r²SCAN with spin–orbit coupling", "program": "dft", "known_error": "In our tests on 11 semiconductors with no atom heavier than tellurium, r²SCAN's split-off energies were typically 5% under the measured ones (in Carrier and Wei, arXiv:cond-mat/0403409), while its gaps are usually too narrow, and its spin splittings have had only one test against measurement (Sakano et al., arXiv:1205.3005)."}, "notes": ["The bands, and so the gap, were made self-consistent with spin–orbit coupling, with no atom moved.", "Coordinates of k are in the reciprocal axes of the conventional cell.", "The remaining notes are on the crystal's structure and ground state.", "The gap in r²SCAN is typically 20 to 30% too narrow, by our tests."], "structure": {"cell": {"a": 7.207, "b": 7.114, "c": 10.16, "beta": 105.74}, "sites": [["Sr", "2a", -0.0073, 0.0272, -0.0067], ["Ge", "2a", 0.0631, 0.3737, 0.3221], ["Ge", "2a", 0.2481, 0.3642, 0.641], ["Ge", "2a", 0.3714, 0.0293, 0.3081], ["Ge", "2a", 0.428, 0.3696, 0.9458], ["Ge", "2a", 0.5663, 0.0281, 0.6181], ["Ge", "2a", 0.6172, 0.3782, 0.2503], ["Ge", "2a", 0.8031, 0.3935, 0.5598], ["N", "2a", 0.0265, 0.3742, 0.5], ["N", "2a", 0.1455, 0.1422, 0.2944], ["N", "2a", 0.2057, 0.4131, 0.8093], ["N", "2a", 0.3424, 0.1262, 0.6546], ["N", "2a", 0.4147, 0.4602, 0.1108], ["N", "2a", 0.4614, 0.1162, 0.9627], ["N", "2a", 0.5993, 0.1253, 0.2735], ["N", "2a", 0.6286, 0.5, 0.9096], ["N", "2a", 0.7745, 0.1562, 0.6116], ["N", "2a", 0.8336, 0.4165, 0.1908]], "relaxed_in": "r²SCAN", "starting_structure": "a calculated one from the Materials Project"}, "values": {"r²SCAN_gap_without_the_coupling_eV": 2.78, "r²SCAN_gap_with_the_coupling_eV": 2.79, "valence_top_at": "zone-boundary point k = (0.5, 0.5, 0)", "conduction_bottom_at": "Γ", "valence_spin_splitting_meV": 0, "valence_spin_splitting_coefficient_α_eV_Å": "under 0.05", "conduction_spin_splitting_meV": 0, "conduction_spin_splitting_coefficient_α_eV_Å": "under 0.05"}, "ground_state": {"method": "r²SCAN", "program": "dft", "energy_above_hull_meV_per_atom": 35, "magnetic_order": "none"}, "notes_on_the_results": {"notes": ["Without the coupling, neither edge is a threefold level that lies clear of the other bands, so no split-off energy is given.", "Spins at the valence edge: the band's two branches lie within 1 meV of each other. Near the zone-boundary point k = (0.5, 0.5, 0) they have no splitting that is linear in k, or one with a coefficient under 0.05 eV Å.", "Spins at the conduction edge: the band's two branches lie within 1 meV of each other. Near Γ they have no splitting that is linear in k, or one with a coefficient under 0.05 eV Å."]}, "run_times": {"this_property": ["r²SCAN+SOC single point with band energies (36 atoms, 24 k-points, with a search for the band edges over many further k-points): 4.0 min on 16 vCPUs (AMD EPYC)."]}}